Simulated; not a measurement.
{"formula": "NaVOF4·H2O", "space_group": "Pna2_1", "property": "band gap under pressure", "method": {"name": "r²SCAN, from cells of slightly less and more volume with the shape and atoms relaxed, at 0 K", "program": "dft", "known_error": "In our tests of r²SCAN on nine mostly stiff crystals without moments, the gap's dE/d ln V was on average 1.0 eV from the measured one and its dE/dP 7 meV per GPa, though a soft crystal's error per GPa can be many times that."}, "notes": ["The remaining notes are on the crystal's structure and ground state.", "In a chromate or an alkali metal's vanadate, the gap in r²SCAN can be too wide, as four were by 15 to 23% in our tests."], "caution": "Some of these results are doubtful; see the notes after them.", "structure": {"cell": {"a": 9.811, "b": 9.533, "c": 4.893}, "sites": [["Na", "4a", 0.1246, 0.0956, 0], ["V", "4a", 0.111, 0.7278, 0.0337], ["O", "4a", 0.0156, 0.6156, 0.1709], ["O", "4a", 0.251, 0.9034, 0.8175], ["H", "4a", 0.1559, 0.403, 0.3828], ["H", "4a", 0.2561, 0.8879, 0.6218], ["F", "4a", -0.0196, 0.2421, 0.2185], ["F", "4a", 0.0317, 0.8917, 0.1588], ["F", "4a", 0.2294, 0.6145, 0.8577], ["F", "4a", 0.2596, 0.2577, 0.7954]], "relaxed_in": "r²SCAN", "starting_structure": "a measured one from the Crystallography Open Database"}, "values": {"gap_slope_with_pressure_meV_per_GPa": -46.5, "gap_slope_with_log_volume_eV": 0.92, "least_direct_gap_slope_with_log_volume_eV": 0.99, "hydrostatic_bulk_modulus_GPa": 19.7}, "ground_state": {"method": "r²SCAN", "program": "dft", "energy_above_hull_meV_per_atom": 0, "band_gap_eV": 3.53, "magnetic_order": "none"}, "notes_on_the_results": {"notes": ["With 2% less and more volume (steps of 0.02 in ln V), and the shape and atoms relaxed, the pressure changes by +0.42 and −0.37 GPa, which is a bulk modulus of 19.7 GPa. Each 1% of volume changes a by 0.26%, b by 0.59% and c by 0.15%.", "The r²SCAN gap changes by −18 meV when squeezed and by +19 meV when stretched, so dE/d ln V is 0.92 eV and dE/dP is −46.5 meV per GPa.", "The least direct gap changes by −19 meV when squeezed and by +21 meV when stretched, so its dE/d ln V is 0.99 eV and its dE/dP is −50.3 meV per GPa.", "A slope of under 1 eV in the volume is within the method's error, so even its sign is unsure.", "The remaining notes are on the crystal's structure and ground state.", "The crystal's relaxation moved far from the starting structure."]}, "run_times": {"this_property": ["r²SCAN relaxation in a fixed cell, 8 runs (40 atoms, 90 k-points): from 29 s (2 steps) to 81 s (7 steps) on 16 vCPUs (AMD EPYC), summing to 6.7 min.", "r²SCAN single point with band energies, 3 runs (40 atoms, 24 k-points, bands at 65 k-points): 21 to 27 s each on 16 vCPUs (AMD EPYC), summing to 71 s.", "Together these used 2.1 vCPU-hours."]}}